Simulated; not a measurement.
{"formula": "Gd3MnI3", "space_group": "P2_1/m", "property": "Mössbauer parameters", "of": {"nucleus": "155Gd"}, "method": {"name": "r²SCAN+rVV10", "program": "dft", "known_error": "In our tests its isomer shifts missed 17 measured ones by 0.02 mm/s on average, of a range of 0.7."}, "notes": ["The parameters are for atoms at rest. Velocities are for the γ ray of 86.5 keV. The coupling is eQVzz, for the ground level's tabulated quadrupole moment Q of +1270 mb (Stone, IAEA, INDC(NDS)-0833, 2021). A site's number counts its element's sites in the structure's order.", "The isomer shift is against a source in SmPd₃, from the density at the nucleus by a straight line that is fitted to the measured shifts of 17 sites. Thirteen of those sites are in closely related silicides, and none is in an oxide. In our tests on three metals, Vzz was 0.4 to 1.6 times the measured one.", "Spin–orbit coupling is left out, which can move the gradients at and beside Gd and I. In our tests it moved some heavy elements' by next to nothing, and Bi's in Bi₂Se₃ by over half.", "The gradients are those of the magnetic state, whose order, uneven filling of the orbitals or slight distortion can give a site a gradient or an asymmetry that the structure's symmetry forbids.", "Where the asymmetry is near 1, the signs and Vzz's axis say little.", "The remaining notes are on the crystal's structure and ground state.", "Without a U, r²SCAN+rVV10 can turn an insulating oxide or halide with moments into a metal.", "r²SCAN+rVV10 can give a metal moments that are too large, or that the real one lacks, and can choose the wrong order."], "caution": "The crystal's structure or ground state is in some doubt; see the notes after the results.", "structure": {"cell": {"a": 8.802, "b": 4.251, "c": 12.243, "beta": 95.32}, "sites": [["Gd", "2e", 0.0898, 0.25, 0.3198], ["Gd", "2e", 0.1648, 0.25, 0.857], ["Gd", "2e", 0.739, 0.25, 0.8949], ["Mn", "2e", 0.0293, 0.25, 0.0659], ["I", "2e", 0.1509, 0.25, 0.5993], ["I", "2e", 0.5578, 0.25, 0.1368], ["I", "2e", 0.6502, 0.25, 0.6341]], "relaxed_in": "r²SCAN+rVV10", "starting_structure": "a calculated one from the Open Quantum Materials Database"}, "values": {"sites": {"Gd1": {"isomer_shift_mm_per_s": 0.49, "quadrupole_coupling_mm_per_s": -2.53, "Vzz_1e21_V_per_m2": -5.74, "asymmetry": 0.16, "Vzz_axis": "at 12° to its shortest bond (to Mn)"}, "Gd2": {"isomer_shift_mm_per_s": 0.27, "quadrupole_coupling_mm_per_s": 2.94, "Vzz_1e21_V_per_m2": 6.67, "asymmetry": 0.98}, "Gd3": {"isomer_shift_mm_per_s": 0.33, "quadrupole_coupling_mm_per_s": 3.86, "Vzz_1e21_V_per_m2": 8.76, "asymmetry": 0.55, "Vzz_axis": "at 72° to its shortest bond (to Mn)"}}, "mean_isomer_shift_mm_per_s": 0.36}, "ground_state": {"method": "r²SCAN+rVV10", "program": "dft", "energy_above_hull_meV_per_atom": 0, "magnetic_order": "antiferromagnetic", "kind_of_order_is_decided_in_this_method": false}, "notes_on_the_results": {"notes": ["At Gd2 the asymmetry is so near 1 that the quadrupole coupling and Vzz have no sign.", "No hyperfine field is given, since in our tests at Eu and Gd its contact part was 3 to 8 times the whole measured field.", "The remaining notes are on the crystal's structure and ground state.", "The magnetic order is undecided, since the lowest states are too close to rank with confidence."]}, "run_times": {"this_property": ["r²SCAN+rVV10 single point with electric field gradients (28 atoms, 108 k-points, spin-polarised): 10 min on 32 vCPUs (Intel Xeon).", "r²SCAN+rVV10 single point with electric field gradients (28 atoms, 60 k-points, spin-polarised): 4.6 min on 16 vCPUs (AMD EPYC).", "Together these used 6.6 vCPU-hours."]}}